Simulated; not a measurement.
{"formula": "ScRh3Si7", "space_group": "R-3c", "property": "dilute substitutional solute", "of": {"solute": "Co"}, "method": {"name": "r²SCAN supercell, relaxed in a fixed cell and corrected for its strain", "program": "dft", "known_error": "In pure non-magnetic metals, plain r²SCAN missed 22 measured heats of solution by 0.13 eV on average and up to 0.5, 32 changes of volume by 0.6 Å³ and up to 3.8, with transition metals' the worst, and 18 bindings with a vacancy by 0.07 eV and up to 0.2, and all three heats at saturation were 0.3 to 0.7 eV too high; no compound was checked."}, "notes": ["One atom of Co took the place of one of Rh or Si or Sc in a supercell of 88 atoms that repeats every 10.9 Å, and the atoms were relaxed in the fixed cell. Each of four unlike sites was calculated.", "An element's sites are numbered in the order in which the structure lists them."], "caution": "Some of these results are doubtful; see the notes after them.", "structure": {"cell": {"a": 7.528, "c": 19.627}, "sites": [["Sc", "6b", 0, 0, 0], ["Rh", "18e", 0.3227, 0, 0.25], ["Si", "6a", 0, 0, 0.25], ["Si", "36f", 0.0115, 0.2016, 0.1366]], "relaxed_in": "r²SCAN", "starting_structure": "a measured one from the Crystallography Open Database"}, "values": {"replaces": "Rh", "heat_of_solution_from_its_element_eV": -0.81, "chemical_potential_of_the_replaced_atom_for_that_heat_from_its_element_eV": -1.72, "heat_of_solution_at_saturation_eV": 0.4, "change_of_volume_Å3_per_solute_atom": -6.5}, "ground_state": {"method": "r²SCAN", "program": "dft", "energy_above_hull_meV_per_atom": 2, "magnetic_order": "none"}, "notes_on_the_results": {"notes": ["Those differ slightly, which adds to the error of any difference between the runs, and can by itself fail a check.", "Its heat of solution on Rh is −0.81 eV, counted from ferromagnetic fcc Co (space group Fm-3m, lower in r²SCAN than its usual form), so dissolving it gives off heat. That is for the growth of the host that favours the solute most, with a chemical potential, counted from the element at 0 K, of −1.72 eV for Rh, in equilibrium with elemental Si and solid Rh₃Si₄ from the Materials Project. The heat would be 0.20 eV on Si2, 0.42 eV on Si1 and 1.58 eV on Sc, in the growth that favours each. At saturation the heat on Rh is 0.40 eV, with chemical potentials, counted from the elements at 0 K, of −1.20 eV for Co and −1.72 eV for Rh, in equilibrium with elemental Si, solid Rh₃Si₄ from the Materials Project and solid CoSi₂ from the Materials Project. The higher the heat at saturation, the less dissolves. r²SCAN puts the magnetic metal Co too low in energy beside many of its compounds, so a heat that is counted from it may be some tenths of an eV too high, above all where the solute loses its moment.", "With the Co on Rh, relaxing moves the nearest atoms: 7 Si by 0.08 Å inwards on average. The Co ends 0.02 Å off the site, and as nearest neighbours has 7 Si at 2.33 to 2.41 Å. By the cell's stress and the host's bulk modulus, each atom of Co would shrink the crystal by 6.5 Å³, or 45% of a mean atom's volume. For the fixed cell's strain, 0.01 eV has been taken off its energy there. The Co has next to no moment.", "On Si1 the Co would change the volume by +0.3 Å³, has a moment of 1.94 μB, and has 6 Si at 2.55 Å and 3 Rh at 2.58 Å. On Sc it would change the volume by +0.0 Å³, ends 0.86 Å off the site, has a moment of 1.77 μB, and has 3 Si at 2.35 to 2.65 Å and 3 Rh at 2.66 to 2.69 Å.", "With the Co on Si2, a check fails. It seems to shift the Fermi level of so small a supercell, which can make its energy far too high. That bears only on a much dearer site's figure.", "No site between the atoms was calculated. Each cell was relaxed again after the Co had been pushed 0.3 Å off its place, so that no symmetry could hold it. That lowered the cell's energy by 0.19 eV for the lone Co on Sc, and the results above are for that form. That relaxation also gained 0.02 eV for the lone Co on Si1, but a later run or check failed there, so the results above leave that out. A lower form may still have been missed. Zero-point motion and the entropy of vibrations are left out."]}, "run_times": {"this_property": ["Choice of a supercell: 2 s on 16 vCPUs (AMD EPYC).", "r²SCAN single point, 14 runs: from 11 s (22 atoms, 448 k-points) to 18 min (88 atoms, 112 k-points, spin-polarised) on 16 vCPUs, summing to 67 min.", "r²SCAN relaxation in a fixed cell, 19 runs (88 atoms, 3×3×3 k-mesh): from 32 s (5 steps) to 8.8 min (spin-polarised, 5 steps) on 16 vCPUs, summing to 57 min.", "r²SCAN single point (88 atoms, 3×3×3 k-mesh, spin-polarised): 3.9 min on 16 vCPUs (AMD EPYC).", "Together these used 34 vCPU-hours.", "Its runs, timed or not, include those on the perfect crystal, but not any shared ones behind its elements' energies and its competing phases."]}}